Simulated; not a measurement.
{"formula": "Au5ZnSn", "space_group": "P4/mmm", "property": "plasma frequency and Fermi velocity", "method": {"name": "r²SCAN", "program": "The DFT code and BoltzTraP2 26.3.1", "known_error": "In our tests on 28 metals, its plasma frequencies missed the measured ones by 13% in the median and were mostly too high, most of all in the magnets Fe and FeSn, at 1.7 and 2.6 times the measured."}, "notes": ["BoltzTraP2 interpolated the bands from 952 irreducible k-points. The sums over the Fermi surface are at 300 K, without spin–orbit coupling. The plasma frequency is Drude's, unscreened. All electrons are taken to have one mean free path λ, which isn't calculated. Correlations that make electrons heavier are left out."], "values": {"plasma_frequency_eV": 6.97, "rms_fermi_velocity_1e5_m_per_s": 10.4, "resistivity_times_mean_free_path_1e-16_ohm_m2": 10.9, "lowest_plasma_frequency_eV": 6.81, "highest_plasma_frequency_eV": 7.04, "resistivity_times_mean_free_path_along_best_axis_1e-16_ohm_m2": 10.8, "resistivity_times_mean_free_path_along_worst_axis_1e-16_ohm_m2": 11.3}, "structure": {"cell": {"a": 4.292, "c": 7.125}, "sites": [["Au", "1a", 0, 0, 0], ["Au", "4i", 0, 0.5, 0.2918], ["Zn", "1d", 0.5, 0.5, 0.5], ["Sn", "1c", 0.5, 0.5, 0]], "relaxed_in": "r²SCAN", "starting_structure": "a calculated one from the Alexandria database"}, "ground_state": {"method": "r²SCAN", "program": "dft", "energy_above_hull_meV_per_atom": 109, "magnetic_order": "none"}, "notes_on_the_results": {"notes": ["The plasma frequency is 7.04 eV in the ab plane and 6.81 along c, with a root mean square of 6.97. On their own k-mesh, these sums have 0.32 states per eV and atom at the Fermi level.", "The resistivity times λ is 10.8 × 10⁻¹⁶ Ω m² in the ab plane and 11.3 along c, with a harmonic mean of 10.9."]}, "run_times": {"this_property": ["r²SCAN single point with band energies, 2 runs (7 atoms, 384 k-points): 8 s (bands at 72 k-points) and 8 s (bands at 160 k-points) on 4 vCPUs (AMD EPYC).", "r²SCAN single point with band energies, 5 runs (7 atoms, 384 k-points): from 8 s (bands at 360 k-points) to 14 s (bands at 952 k-points) on 16 vCPUs (AMD EPYC), summing to 59 s.", "BoltzTraP2, band interpolation and Boltzmann transport, 4 runs (7 atoms, 5 bands): from 11 s (72 irreducible k-points) to 15 s (952 irreducible k-points) on 4 vCPUs (AMD EPYC), summing to 51 s.", "Together these used 20 vCPU-minutes."]}}